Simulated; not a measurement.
{"formula": "C10H22N4S2", "space_group": "P2_1/c", "property": "orbital make-up of the electronic states", "method": {"name": "r²SCAN+rVV10, with Löwdin's projections of the states", "program": "our DFT code", "known_error": "In our tests on 61 crystals, our DFT code and VASP agreed within 0.05 eV on a centre and 1 point on a share nine times in ten, but another choice of orbitals often changes a share by 10 to 60% of itself, and typically moves a centre by 0.1 eV, or by 0.3 for an early metal's d and 0.7 for a metal's p."}, "notes": ["Our DFT code projects the states on free atoms' orbitals, made orthogonal by Löwdin's method, and our own script averages over energy, so counts and shares are approximate.", "A shell's centre is the mean energy of the middle 80% of its filled states, over all its element's atoms, and its marks are the means around their 10% and 90% points. Its count includes its share of the bonds, so a formally empty shell has one too.", "Energies are from the valence-band top, and states are counted down to −12 eV. A shell may have gaps between its marks, so its centre is a mean and needn't be a level. Weight in a distant band can pull a mark far out, and the centre too.", "The shares of the highest filled and the lowest empty state are means over any states that are degenerate with them. Those within 0.3 eV can differ, since a flatter band nearby can outweigh that state.", "The rest of the states lies in shells that aren't named, such as most elements' outer s, or in no orbital, as between the atoms.", "The remaining notes are on the crystal's structure and ground state.", "In a crystal of molecules, the gap in r²SCAN+rVV10 was typically 35 to 45% narrower than by G₀W₀ in our tests."], "caution": "Some of these results are doubtful; see the notes after them.", "values": {"filled_shells": {"C 2p": {"electrons_per_atom": 2.9, "centre_eV": -5.07, "lower_mark_eV": -8.2, "upper_mark_eV": -3.1}, "H 1s": {"electrons_per_atom": 0.6, "centre_eV": -5.63, "lower_mark_eV": -10.0, "upper_mark_eV": -3.2}, "N 2p": {"electrons_per_atom": 3.4, "centre_eV": -4.6, "lower_mark_eV": -9.3, "upper_mark_eV": -0.5}, "S 3p": {"electrons_per_atom": 4.4, "centre_eV": -1.51, "lower_mark_eV": -5.6, "upper_mark_eV": -0.1}}, "shares_within_0.3_eV_of_the_valence_band_top_percent": {"S 3p": 70, "N 2p": 27, "C 2p": 2, "the rest": 1}, "shares_within_0.3_eV_of_the_conduction_band_bottom_percent": {"C 2p": 34, "N 2p": 21, "H 1s": 12, "S 3p": 7, "the rest": 25}, "shares_of_the_highest_filled_state_percent": {"S 3p": 70, "N 2p": 27, "C 2p": 2, "the rest": 1}, "shares_of_the_lowest_empty_state_percent": {"C 2p": 24, "H 1s": 22, "N 2p": 14, "S 3p": 5, "the rest": 35}}, "structure": {"cell": {"a": 8.553, "b": 7.137, "c": 11.957, "beta": 104.68}, "sites": [["C", "4e", 0.0242, 0.0786, 0.0443], ["C", "4e", 0.0608, 0.237, 0.4934], ["C", "4e", 0.2219, 0.0537, 0.3895], ["C", "4e", 0.279, 0.5897, 0.233], ["C", "4e", 0.3565, 0.2853, 0.532], ["H", "4e", 0.0413, 0.695, 0.0771], ["H", "4e", 0.0748, 0.609, 0.4157], ["H", "4e", 0.0842, 0.1291, 0.5601], ["H", "4e", 0.1081, 0.0209, 0.3274], ["H", "4e", 0.1257, 0.0337, 0.1149], ["H", "4e", 0.1903, 0.1623, 0.8768], ["H", "4e", 0.2509, 0.5527, 0.9573], ["H", "4e", 0.3193, 0.064, 0.3463], ["H", "4e", 0.3482, 0.0729, 0.0632], ["H", "4e", 0.3732, 0.1868, 0.6036], ["H", "4e", 0.4569, 0.2254, 0.9917], ["N", "4e", 0.198, 0.0213, 0.7655], ["N", "4e", 0.2053, 0.2378, 0.444], ["S", "4e", 0.3856, 0.7423, 0.1839]], "relaxed_in": "r²SCAN+rVV10", "starting_structure": "a measured one from the Crystallography Open Database"}, "ground_state": {"method": "r²SCAN+rVV10", "program": "our DFT code", "energy_above_hull_meV_per_atom": 140, "magnetic_order": "none"}, "notes_on_the_results": {"notes": ["What a shell has below the lowest energy that is counted, as in the 2s bands of N, O and F, is left out, so its count can be short. That limit may run through a band here, so the marks and centres of H 1s may depend on it."]}, "run_times": {"this_property": ["Our DFT code, r²SCAN+rVV10 single point with density of states (76 atoms, 36 k-points, 280-point k-mesh for the density of states): 96 s on 16 vCPUs (AMD EPYC)."]}}